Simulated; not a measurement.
{"formula": "MnTi2O4", "space_group": "I4_1/a", "property": "surface energy and band edges", "of": {"face": "(1 1 0)", "terminations": ["O, with Ti2O2 at 0.16 Å beneath it as cut", "Mn, with O at 0.91 Å beneath it as cut"]}, "method": {"name": "r²SCAN+U (U = 1.7 eV on Mn and 1.4 eV on Ti) on a slab, with HSE06 for the band edges that are marked so", "program": "dft", "known_error": "Magnets with a gap are untested, and on ten faces of other crystals ionisation energies were on average 0.8 eV too low in r²SCAN and 0.4 eV off in HSE06, and up to 1.7 and 1.1 too low. No slab in those tests had a U."}, "notes": ["The slab was started in the crystal's magnetic order, and no other was tried at the face.", "The moments are sizes, for each element's outermost atoms, however deep those lie. Each is within a sphere whose radius is about 0.4 of its atom's shortest bond, so a change in that bond at the face changes the value by that alone.", "The cut breaks 10.6 Ti–O (2.00 to 2.11 Å) and 5.3 Mn–O (2.06 Å) bonds per nm², for the two new faces together.", "The slab's two sides differ, so its energy and stress are their means, and any pair of numbers is in the order of the terminations.", "The slab is bare and stoichiometric. A learned potential (PET-OMat) chose its cut and starting positions, from which r²SCAN+U relaxed it, with its middle held. A reconstruction may have been missed.", "The remaining notes are on the crystal's structure and ground state.", "In our tests on oxides, the gap in r²SCAN with a U missed measured ones by 0.5 eV on average, and was about as often too wide as too narrow.", "r²SCAN+U can choose the wrong magnetic order, or give one to a crystal that really has none.", "With a U, an order of the d orbitals can distort a crystal far more than it really does."], "caution": "Some of these results are doubtful; see the notes after them.", "structure": {"origin_choice": 2, "cell": {"a": 6.106, "c": 8.739}, "sites": [["Mn", "4a", 0, 0.25, 0.125], ["Ti", "8d", 0, 0, 0.5], ["O", "16f", 0.0119, 0.026, 0.7404]], "relaxed_in": "r²SCAN+U (U = 1.7 eV on Mn and 1.4 eV on Ti)", "starting_structure": "a calculated one from the Materials Project", "slab": {"atoms": 70, "thickness_A": 21.6, "surface_cell": {"a": 6.14, "b": 6.14, "gamma": 89.3}}}, "values": {"mean_surface_energy_J_per_m2": 1.24, "ionisation_energy_eV": [3.67, 4.09], "electron_affinity_eV": [2.92, 3.34], "ionisation_energy_hse06_eV": [4.11, 4.55], "electron_affinity_hse06_eV": [2.56, 3.0], "mean_tensile_surface_stress_averaged_over_directions_N_per_m": 1.1, "outer_atoms_move_out_from_slab_middle_A": [{"O": -0.18}, {"Mn": 0.03}], "moment_within_spheres_of_topmost_atoms_μB": [{"Ti": {"least": 0.05, "greatest": 0.67}, "Mn": 4.04}, {"Ti": 0.62, "Mn": 4.2}], "their_moment_within_spheres_in_the_crystal_μB": [{"Ti": 0.67, "Mn": 4.06}, {"Ti": 0.67, "Mn": 4.06}]}, "ground_state": {"method": "r²SCAN+U", "program": "dft", "energy_above_hull_meV_per_atom": 0, "magnetic_order": "ferrimagnetic", "kind_of_order_is_decided_in_this_method": false}, "notes_on_the_results": {"notes": ["In HSE06 the crystal and the slab may have their open shells in different states, so its band edges are less sure.", "In the slab's middle, the orbitals that have a U started from the crystal's own filling. Near its faces they went on from a thinner slab's, which had started from that too. The free atoms were slightly shaken. Some or all of the outer Ti ions ended in another filling than the crystal's. The outer ions' other fillings weren't searched, and one may lie lower.", "Another cut of this face gives 1.23 J/m².", "The remaining notes are on the crystal's structure and ground state.", "The crystal's relaxation began in space group Fd-3m with 14 atoms in the primitive cell, and didn't keep that symmetry.", "The lowest calculated mixture of competing phases rests on the fitted energy of Mn, with which that metal's compounds are usually off by 0.1 eV for each of its atoms, and seldom by over 0.3. Alloys and other metal-rich compounds of Mn are left out in r²SCAN+U, and one of them might lower the mixture.", "The magnetic order is undecided, since the lowest states are too close to rank with confidence.", "The gap depends on the order: in r²SCAN+U and on the same k-points, another state, with opposed spins and no net moment, has a gap that is 0.29 eV wider."]}, "run_times": {"this_property": ["The learned potential PET-OMat, first guess at the structure, which DFT may not use (14 atoms): 7 s on 4 vCPUs (Intel Xeon).", "The learned potential PET-OMat, screening and relaxations of candidate slabs, 3 runs (at most 96 atoms): from 98 s (1 face) to 5.7 min (13 faces) on 16 vCPUs (AMD EPYC), summing to 10 min.", "r²SCAN+U single point, 30 runs (spin-polarised): from 16 s (14 atoms, 200 k-points) to 51 min (140 atoms, 16 k-points, cell with vacuum) on 16 vCPUs, summing to 2.9 h.", "r²SCAN+U single point (140 atoms, 49 k-points, spin-polarised, cell with vacuum): 24 min on 32 vCPUs (AMD EPYC).", "r²SCAN+U relaxation in a fixed cell, 15 runs (spin-polarised): from 49 s (14 atoms, 200 k-points, 6 steps) to 37 min (112 atoms, 12 k-points, cell with vacuum, 16 steps) on 16 vCPUs (AMD EPYC), summing to 2.7 h.", "r²SCAN+U single point with band energies, 6 runs (spin-polarised): from 12 s (14 atoms, 5×5×5 k-mesh, bands at 1 k-point) to 16 min (140 atoms, 16 k-points, bands at 20 k-points, cell with vacuum) on 16 vCPUs (AMD EPYC), summing to 51 min.", "r²SCAN+U single point with band energies (14 atoms, 48 k-points, bands at 1 k-point, spin-polarised): 18 s on 4 vCPUs (AMD EPYC).", "HSE06 single point (14 atoms, 48 k-points, spin-polarised): 50 s on 16 vCPUs (AMD EPYC).", "HSE06 single point, with its SCF unconverged, 2 runs (42 atoms, 9 k-points, spin-polarised, cell with vacuum): 5.5 min each on 16 vCPUs (AMD EPYC).", "HSE06 single point, with its SCF unconverged, 3 runs (84 atoms, spin-polarised, cell with vacuum): from 14 min to 18 min (both of those: 4 k-points) on 32 vCPUs (AMD EPYC), summing to 45 min.", "HSE06 single point, 2 runs (42 atoms, 9 k-points, spin-polarised, cell with vacuum): 75 to 90 min each on 16 vCPUs (AMD EPYC).", "HSE06 single point, 2 runs (84 atoms, 4 k-points, spin-polarised, cell with vacuum): 4.1 to 4.5 h each on 32 vCPUs (AMD EPYC).", "HSE06 single point, unfinished (84 atoms, 6 k-points, spin-polarised, cell with vacuum): 5.0 h on 32 vCPUs (AMD EPYC).", "Together these used 627 vCPU-hours.", "These runs were for 6 cuts of its faces together."]}}